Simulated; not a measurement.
{"formula": "Ba3AlBi3", "space_group": "Cmce", "property": "spin–orbit splittings at the band edges", "method": {"name": "r²SCAN with spin–orbit coupling", "program": "dft", "known_error": "In our tests on 11 semiconductors with no atom heavier than tellurium, r²SCAN's split-off energies were typically 5% under the measured ones (in Carrier and Wei, arXiv:cond-mat/0403409), while its gaps are usually too narrow, and its spin splittings have had only one test against measurement (Sakano et al., arXiv:1205.3005)."}, "notes": ["The bands, and so the gap, were made self-consistent with spin–orbit coupling, with no atom moved.", "The crystal has an inversion, which with time reversal keeps every level twofold, so no band's spins are split.", "The remaining notes are on the crystal's structure and ground state.", "The ground state's band edges weren't searched for again with spin–orbit coupling, so its gap with that may be too wide. The ground state's two gaps alone don't show whether spin–orbit coupling has inverted the bands.", "Without spin–orbit coupling, the gap in r²SCAN+rVV10 of a compound of Pb, Bi or Po can be far wider than the real one, as it is in PbTe and Bi₂Te₃.", "With spin–orbit coupling a gap in r²SCAN+rVV10 is usually too narrow, unless the bands are inverted, so it needn't be nearer the real one than the gap without."], "caution": "Some of these results are doubtful; see the notes after them.", "structure": {"cell": {"a": 21.522, "b": 7.311, "c": 14.352}, "sites": [["Ba", "8f", 0, 0.189, 0.1459], ["Ba", "16g", 0.174, 0.1971, 0.8715], ["Al", "8d", 0.4145, 0, 0], ["Bi", "8f", 0, 0.2072, 0.3957], ["Bi", "16g", 0.1599, 0.2037, 0.6214]], "relaxed_in": "r²SCAN+rVV10", "starting_structure": "a calculated one from the Alexandria database"}, "values": {"r²SCAN_gap_without_the_coupling_eV": 0.59, "r²SCAN_gap_with_the_coupling_eV": 0.11, "valence_top_at": "Γ", "conduction_bottom_at": "Γ", "valence_spin_splitting_meV": 0, "valence_spin_splitting_coefficient_α_eV_Å": 0, "conduction_spin_splitting_meV": 0, "conduction_spin_splitting_coefficient_α_eV_Å": 0}, "ground_state": {"method": "r²SCAN+rVV10", "program": "dft", "energy_above_hull_meV_per_atom": 0, "magnetic_order": "none"}, "notes_on_the_results": {"notes": ["In so narrow a gap the coupling may have inverted the bands, which this calculation doesn't check.", "Without the coupling, the valence edge at Γ has three levels within 100 meV. With it, the second pair of levels there lies 50 meV lower than the first, and the third 241 meV lower. The closest fit to one threefold level has a split-off energy of 205 meV. That doesn't count as a value, since without the coupling another level lies only 11 meV beyond them, and may be among those pairs.", "Without the coupling, the conduction edge isn't a threefold level that lies clear of the other bands, so it gets no split-off energy."]}, "run_times": {"this_property": ["r²SCAN single point (28 atoms, 12 k-points): 18 s on 4 vCPUs (AMD EPYC).", "r²SCAN single point (28 atoms, 45 k-points): 12 s on 16 vCPUs (AMD EPYC).", "r²SCAN single point with band energies, 2 runs (28 atoms, 24 k-points): 15 s (bands at 4 k-points) and 37 s (bands at 49 k-points) on 16 vCPUs (AMD EPYC).", "r²SCAN+SOC single point with band energies (28 atoms, 16 k-points, with a search for the band edges over many further k-points): 46 s on 16 vCPUs (AMD EPYC).", "Together these used 31 vCPU-minutes."]}}